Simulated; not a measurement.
{"formula": "Sr2As", "space_group": "Fm-3m", "property": "relaxed structure and formation energy", "method": {"name": "r²SCAN+rVV10", "program": "dft"}, "notes": ["A learned potential took the relaxation's first steps, and DFT finished it. No distortion of lower symmetry was looked for, except any that an order of spins or orbitals brings, so the crystal may be unstable against one.", "The formation energy is relative to fcc Sr (ferromagnetic in r²SCAN+rVV10, unlike the real metal; the moments lower that metal by about 8 meV per Sr atom) and grey As."], "structure": {"cell": {"a": 7.416}, "sites": [["Sr", "8c", 0.25, 0.25, 0.25], ["As", "4a", 0, 0, 0]], "relaxed_in": "r²SCAN+rVV10", "before_relaxation": {"source": "a calculated one from the Alexandria database", "space_group": "Fm-3m", "cell": {"a": 7.468}, "sites": [["Sr", "8c", 0.25, 0.25, 0.25], ["As", "4a", 0, 0, 0]]}}, "values": {"formation_energy_eV_per_atom": -1.084, "cohesive_energy_eV_per_atom": 3.4, "band_gap_eV": 0.0, "states_at_fermi_level_per_eV_per_atom": null, "unenhanced_sommerfeld_coefficient_mJ_per_K2_per_mol_of_atoms": null, "density_g_per_cm3": 4.07, "volume_Å3_per_atom": 33.99, "magnetic_order": "antiferromagnetic", "kind_of_order_is_decided_in_this_method": true, "net_moment_μB_per_formula_unit": 0.0, "dimensions_of_bonding": 3, "is_polar": false, "nearest_neighbours_Å": {"Sr–As": 3.21}, "neighbours": {"Sr": "4 As at 3.21 Å [SrAs₄ tetrahedron]", "As": "8 Sr at 3.21 Å [AsSr₈ cube]"}, "shortest_distances_of_other_pairs_Å": {"Sr–Sr": 3.71}, "energy_above_hull_meV_per_atom": null}, "notes_on_the_results": {"notes": ["The energy above the hull has no value, since the competing phases weren't searched for spins that no one atom holds, which could lower them too. Nor were the elements, so the formation energy may be too low. The crystal's state without spin lies at least 76 meV per atom above the hull, by our list of measured and predicted phases in the same method, and perhaps much more.", "Through its 4 As, Sr shares edges with 6 Sr, and corners with 16 Sr (Sr–As–Sr 109 to 180°).", "The spin density's absolute value adds up to 0.52 μB per formula unit, and the moments within atomic spheres, without their signs, to 0.03. Before it's relaxed, this state lies 9.1 meV per atom below the one without spin. DFT often gives a metal weak moments that the real one lacks, so this one's may not be real.", "It has no gap, as the valence and conduction bands overlap, by at least 0.14 eV.", "No value is given for the states at the Fermi level or the Sommerfeld coefficient, since the states vary too steeply with energy there for an average to describe them."], "on_the_method": {"known_error": "On compounds with a large volume per atom in our tests, it missed measured formation enthalpies by 0.06 eV per atom and volumes by 1.7% on average. Its competing phases and elements may have used any of our builds. Put on one zero, their energies agreed within 0.13 meV per atom in nine of ten, but about one magnetic run in fifty ended in another state."}}, "run_times": {"relaxation_and_ground_state": ["The learned potential PET-MAD, first guess at the structure, which DFT may not use (3 atoms): 9 s on 4 vCPUs (AMD EPYC).", "r²SCAN+rVV10 single point, 11 runs: from 4 s (3 atoms, 8×8×8 k-mesh, light settings) to 11 s (6 atoms, 216 k-points, spin-polarised, light settings) on 4 vCPUs (Intel Xeon), summing to 80 s.", "r²SCAN+rVV10 relaxation, 3 runs (3 atoms, 4 steps): from 10 s (13×13×13 k-mesh) to 25 s (7×7×7 k-mesh, spin-polarised) on 4 vCPUs (Intel Xeon), summing to 46 s.", "r²SCAN+rVV10 single point, 12 runs: from 7 s (3 atoms, 6×6×6 k-mesh, light settings) to 2.4 min (6 atoms, 1,372 k-points, spin-polarised) on 4 vCPUs (Intel Xeon), summing to 5.5 min.", "r²SCAN+rVV10 relaxation (6 atoms, 196 k-points, spin-polarised, 4 steps): 19 s on 4 vCPUs (Intel Xeon).", "r²SCAN+rVV10 single point with band energies, 3 runs (6 atoms, 1,372 k-points, spin-polarised): from 39 s (bands at 28 k-points) to 1.9 min (bands at 399 k-points) on 4 vCPUs (Intel Xeon), summing to 3.5 min.", "Together these used 47 vCPU-minutes."]}}